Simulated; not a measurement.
{"formula": "KGaCr2O8", "space_group": "C2/m", "property": "relaxed structure and formation energy", "method": {"name": "r²SCAN", "program": "dft", "known_error": "On oxides and halides in our tests, it missed measured formation enthalpies by 0.07 eV per atom and volumes by 1% on average. Its competing phases and elements may have used any of our builds. Put on one zero, their energies agreed within 0.13 meV per atom in nine of ten, but about one magnetic run in fifty ended in another state."}, "notes": ["A learned potential took the relaxation's first steps, and DFT finished it. No distortion of lower symmetry was looked for, except any that an order of spins or orbitals brings, so the crystal may be unstable against one.", "The hull is built from a list of measured and predicted phases of these elements, in the same method. Most of those were relaxed by a learned potential and then loosely by DFT, which in a few left the potential's cell as it was.", "In our tests the cohesive energies of 22 transition metals missed by 0.4 eV per atom on average, and a compound carries its elements' errors in proportion.", "A label such as O1 counts that element's sites, in the structure's order.", "In a chromate or an alkali metal's vanadate, the gap in r²SCAN can be too wide, as four were by 15 to 23% in our tests."], "values": {"formation_energy_eV_per_atom": -1.965, "energy_above_hull_meV_per_atom": 0, "cohesive_energy_eV_per_atom": 4.75, "band_gap_eV": 2.63, "gap_is_direct": false, "least_direct_gap_eV": 2.74, "density_g_per_cm3": 3.19, "volume_Å3_per_atom": 14.78, "magnetic_order": "none", "dimensions_of_bonding": 3, "is_polar": false, "nearest_neighbours_Å": {"Cr–O": 1.59, "Ga–O": 1.96, "K–O": 2.78}, "neighbours": {"K": "10 O (4 at 2.78, 2 at 2.89 and 4 at 3.20 Å)", "Ga": "6 O at 1.96 Å [GaO₆ octahedron]", "Cr": "4 O (1 at 1.59, 1 at 1.63 and 2 at 1.67 Å) [CrO₄ tetrahedron]", "O1": "1 Cr at 1.63 Å and 1 Ga at 1.96 Å (Cr–O–Ga 146°)", "O2": "1 Cr at 1.59 Å and 3 K (1 at 2.89 and 2 at 3.20 Å)", "O3": "1 Cr at 1.67 Å, 1 Ga at 1.96 Å (Cr–O–Ga 136°) and 1 K at 2.78 Å"}, "shortest_distances_of_other_pairs_Å": {"Ga–Cr": 3.36, "K–Cr": 3.64, "K–Ga": 3.84, "Cr–Cr": 3.94}, "lowest_mixture_of_other_formulas": [{"formula": "KCr3O8", "space_group": "C2/m", "share_of_atoms": 0.5, "formation_energy_eV_per_atom": -2.062, "structure_is_from": "the Materials Project"}, {"formula": "K2Cr2O7", "space_group": "C2/c", "share_of_atoms": 0.229, "formation_energy_eV_per_atom": -2.031, "structure_is_from": "the Materials Project"}, {"formula": "Ga2O3", "space_group": "C2/m", "share_of_atoms": 0.208, "formation_energy_eV_per_atom": -2.087, "structure_is_from": "the Materials Project"}, {"formula": "O2", "space_group": "C2/m", "share_of_atoms": 0.062, "formation_energy_eV_per_atom": -0.028, "structure_is_from": "the Materials Project"}], "energy_above_that_mixture_meV_per_atom": -32}, "structure": {"cell": {"a": 8.53, "b": 5.441, "c": 7.676, "beta": 95.2}, "sites": [["K", "2a", 0, 0, 0], ["Ga", "2c", 0, 0, 0.5], ["Cr", "4i", 0.3757, 0, 0.7038], ["O", "4i", 0.2288, 0, 0.552], ["O", "4i", 0.3165, 0, 0.8951], ["O", "8j", 0.0162, 0.2485, 0.3181]], "relaxed_in": "r²SCAN", "before_relaxation": {"source": "a calculated one from the Materials Cloud three-dimensional crystals database, as copied in the data set Massive Atomic Diversity", "space_group": "C2/m", "cell": {"a": 8.561, "b": 5.439, "c": 7.643, "beta": 94.51}, "sites": [["K", "2a", 0, 0, 0], ["Ga", "2c", 0, 0, 0.5], ["Cr", "4i", 0.3733, 0, 0.7048], ["O", "4i", 0.2282, 0, 0.5527], ["O", "4i", 0.3125, 0, 0.8972], ["O", "8j", 0.0186, 0.2478, 0.3169]]}}, "notes_on_the_results": {"notes": ["Through its 6 O, Ga shares corners with 6 Cr. Through its 4 O, Cr shares corners with 3 Ga. That count leaves out K.", "The formation energy is relative to bcc K, α-Ga, antiferromagnetic bcc Cr and O₂ molecules.", "Another structure of this formula, one from Alexandria in space group P-3, lies 6 meV per atom above the crystal.", "The relaxed crystal is itself among the listed phases, one from our own calculations.", "No moments survive from a start with parallel spins.", "The band gap is indirect, from the zone-boundary point k = (0, 0, 0.5) to a point near k = (0.99, 0.3, −0.02). The least direct gap lies at the zone-boundary point k = (1, 0, 0). Here k is in the reciprocal axes of the conventional cell."]}, "run_times": {"relaxation_and_ground_state": ["r²SCAN single point, 2 runs (12 atoms): 12 s (48 k-points, spin-polarised) and 16 s (240 k-points) on 4 vCPUs (AMD EPYC).", "r²SCAN relaxation (12 atoms, 48 k-points, 9 steps): 16 s on 4 vCPUs (AMD EPYC).", "r²SCAN single point with band energies (12 atoms, 63 k-points, bands at 116 k-points): 8 s on 16 vCPUs (AMD EPYC).", "r²SCAN single point with band energies, 2 runs (12 atoms, 63 k-points): 9 s (bands at 15 k-points) and 11 s (bands at 44 k-points) on 4 vCPUs (AMD EPYC).", "Together these used 6.4 vCPU-minutes."]}}